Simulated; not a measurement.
{"formula": "NaPrO2", "space_group": "I4_1/amd", "property": "point defect", "of": {"defect": "interstitial H"}, "method": {"name": "r²SCAN supercell at one k-point, searched from several starting structures in PBEsol, corrected for its size, and set against HSE06's band edges", "program": "VASP 6.6.1, with our DFT code for the band edges and the permittivity, and pydefect 0.10.1 for the correction", "known_error": "Hydrogen's levels were 0.07 eV from measured ones on average in eight semiconductors, though in wide gaps it came out deep where a shallow state is also seen; formation energies were 0.5 eV off for Schottky and Frenkel pairs, nearly all in halides, and a like calculation of neutral oxygen vacancies was 0.8 eV off."}, "notes": ["Charges from +1 to −1 were calculated, in a supercell of 64 atoms whose images lie 9.6 Å apart. There, at one mean-value k-point, away from Γ, VASP relaxed nine defect structures with PBEsol, and then, with r²SCAN, the best at each charge that the defect held. A relaxation stops, often at its first step in the second functional, once it is predicted to gain under 4 meV more in the first or 8 meV in the second, and that gain is counted. One that runs out of steps may have up to 50 meV left. The size correction (after Kumagai and Oba) uses a static permittivity of 14 to 27 by axis.", "Aligned by the mean electrostatic potential, HSE06's valence-band top lies 0.74 eV below r²SCAN's, and its conduction-band bottom 0.11 eV above r²SCAN's, whose gap is 3.89 eV with the supercell's settings. The 4f electrons of Pr are held in the core, so any band edge, level or trapping that they would bring is left out. Unless it is said below, a deep level stays put while those edges move, so its depth changes by that edge's shift.", "The competing phases have Pr only as trivalent, so a real phase with another valence could raise the defect's least cost.", "Only its likeliest places were calculated, so a lower one may have been missed. Only the nearest neighbours are listed, so longer bonds may be left out. HSE06 often makes so wide a gap too narrow, by a few tenths of an eV or, in the widest, by over 2 eV, so levels may lie further from one edge or both than is given, and one just inside the true gap may be missed. The edges' error also passes into the formation energies of charged states, and of those with a shallow or localised carrier.", "The remaining notes are on the crystal's structure and ground state.", "Pr is calculated as trivalent, with its 4f electrons held in the core, so their moment and levels are left out. Its PAW file is pslibrary's, regenerated with an added f projector that was set by agreement with VASP.", "Pr's filled 4f level can really lie above the anions' bands, and narrow the gap greatly.", "The gap in r²SCAN is usually too narrow, unless a real 4f level lies inside it."], "caution": "The crystal's structure or ground state is in some doubt; see the notes after the results.", "values": {"host_band_gap_eV": 4.74, "stable_charges": [1, -1], "transition_levels": [{"charges": "+1/-1", "above_valence_band_eV": 3.41, "below_conduction_band_eV": 1.33}], "formation_energy_with_fermi_level_at_valence_band_top_eV": {"+1": -1.58, "-1": 5.23}, "formation_energy_with_fermi_level_in_mid_gap_eV": 0.79, "growth_for_these_energies": {"favours_the_defect": "most", "chemical_potentials_from_elements_at_0_K_eV": {"H": -0.71}, "in_equilibrium_with": ["H₂ gas at 1000 K and 1 bar"]}}, "structure": {"origin_choice": 2, "cell": {"a": 4.784, "c": 11.135}, "sites": [["Na", "4a", 0, 0.75, 0.125], ["Pr", "4b", 0, 0.25, 0.375], ["O", "8e", 0, 0.25, 0.156]], "relaxed_in": "r²SCAN", "starting_structure": "a calculated one from the Materials Project"}, "ground_state": {"method": "r²SCAN", "program": "our DFT code", "energy_above_hull_meV_per_atom": 0, "magnetic_order_without_4f_moments": "none"}, "notes_on_the_results": {"notes": ["The level (+1/−1) takes more than one electron at once (negative U), and there the charge 0 lies 0.32 eV higher with its electron self-trapped (and its self-interaction taken out).", "At a charge of +1, it has 1 O at 0.97 Å. At a charge of −1, it has 2 Na at 2.09 Å, 2 Pr at 2.34 Å and 2 O at 2.53 Å.", "The following capture's numbers are only for information, and aren't settled, since one of its two states is never stable. At a charge of 0 the defect can capture a hole from the valence-band top, which frees 3.73 eV. The atoms then move, by 2.8 amu^½ Å in mass-weighted distance, and give 2.62 eV to phonons, so the emission peaks at 1.11 eV. Of that relaxation, 0.39 eV is the correction for the cell's size, mostly for the ions' polarisation beyond it. The motion and its forces are only those within the cell. By the forces that set off that motion, the phonons' mean energy is 144 meV, and so the Huang–Rhys factor is 18. That makes the band 1.45 eV wide at half its height in the cold, and 1.45 eV at 300 K. The two states' parabolas cross 0.12 eV up, which is the classical barrier to capture without light. Any error in HSE06's gap passes into these energies. This capture is at the level (+1/0), 3.73 eV above the valence-band top and 1.01 eV below the conduction-band bottom. That isn't among the levels above, since the state at a charge of 0 misses being stable by 0.32 eV where it comes nearest. In that state the electron traps itself. 44% of its orbital is on one O, with 24% on one H nearby. The O's bond to H, of 0.97 Å, lengthens by 0.41 Å, its 2 bonds to Na, of 2.47 Å, change by between −0.10 and +0.08 Å, and its 3 bonds to Pr, of 2.54 to 2.64 Å, shorten by between 0.05 and 0.26 Å. The O moves 0.33 Å relative to those neighbours.", "With the Fermi level at the valence-band top, the formation energy is 2.15 eV at a charge of 0. By these runs that charge is never stable.", "H₂ is taken as no richer than at 1000 K and 1 bar, and all else is at 0 K. Steam and hydrogen's other gaseous compounds are counted only as solids at 0 K, so in a crystal that hydrogen reduces easily the true formation energy is higher. With the Fermi level less than 1.58 eV above the valence-band top its energy is below zero, so it would form until it had pushed the Fermi level back.", "The remaining notes are on the crystal's structure and ground state.", "Learned potentials relaxed some other structures of this formula and put them higher, and DFT didn't calculate them, so one may still be lower."]}, "run_times": {"this_property": ["Our DFT code, r²SCAN single point (8 atoms, 75 k-points): 6 s on 4 vCPUs (Intel Xeon).", "Our DFT code, HSE06 single point with band energies (8 atoms, 75 k-points, bands at 2 k-points): 24 s on 16 vCPUs (AMD EPYC).", "Our DFT code, r²SCAN single point with band energies (8 atoms, 147 k-points, bands at 4 k-points): 8 s on 4 vCPUs (Intel Xeon).", "Our DFT code, r²SCAN DFPT Γ-point phonons, permittivity and Born charges with their ground state (8 atoms, 75 k-points, 144-point k-mesh for the field's response in a reduced basis, 384-point k-mesh for the sum of the electric susceptibility): 3.3 min on 4 vCPUs (AMD EPYC).", "pydefect, finite-size charge corrections, 15 runs: 2 to 3 s each on 4 vCPUs (Intel Xeon), summing to 36 s.", "Its runs, timed or not, include those on the perfect crystal, and any on an element, but not those behind its hull of competing phases."]}}